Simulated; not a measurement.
{"formula": "Mg14ZnGa", "space_group": "Amm2", "property": "Bader charges", "method": {"name": "r²SCAN, with Bader's analysis of the density", "program": "our DFT code", "known_error": "In our tests on over 100 crystals, our DFT code's and VASP's mean charges of an element differed by 0.01 e in the median, and by about 0.3 e at most, in perchlorates, where our DFT code's match a calculation with all the electrons."}, "notes": ["A Bader charge is not an oxidation state: in a salt it's usually smaller, and in an alloy it also counts how the atoms share the space.", "Our own script averages the atoms' charges, and gives any maximum of the density on a bond between two like atoms of a non-metal or metalloid to those atoms.", "Electrons between the atoms, as in an electride, count as an atom's unless the density has a maximum there."], "caution": "Some of these results are doubtful; see the notes after them.", "values": {"mean_charges_e": {"Mg": null, "Zn": -2.87, "Ga": -2.74}, "mean_basin_volumes_Å3": {"Mg": 14.2, "Zn": 45.2, "Ga": 45.0}, "electrons_outside_the_atoms_per_formula_unit": null}, "structure": {"cell": {"a": 10.015, "b": 6.351, "c": 10.766}, "sites": [["Mg", "2a", 0, 0, 0], ["Mg", "2a", 0, 0, 0.5001], ["Mg", "4c", 0.2517, 0, 0.1699], ["Mg", "4c", 0.2527, 0, 0.6694], ["Mg", "4d", 0, 0.2499, 0.7532], ["Mg", "4e", 0.5, 0.2499, 0.7443], ["Mg", "8f", 0.2656, 0.2487, 0.4234], ["Zn", "2b", 0.5, 0, 0.5045], ["Ga", "2b", 0.5, 0, 0.0031]], "relaxed_in": "r²SCAN", "starting_structure": "a calculated one from the Alexandria database"}, "ground_state": {"method": "r²SCAN", "program": "our DFT code", "energy_above_hull_meV_per_atom": 39, "magnetic_order": "none"}, "notes_on_the_results": {"notes": ["The density has maxima away from the nuclei, whose 5.54 electrons per formula unit belong to no atom.", "Some are so faint that a small change of the density could remove them. Mg has +0.80 e with them and about +0.68 without, so its charge is not settled.", "The basins leave out 16% of the cell, where the density is under 0.001 electrons per bohr³ or belongs to no atom."]}, "run_times": {"this_property": ["Our DFT code, r²SCAN single point with Bader charges (16 atoms, 640 k-points): 50 s on 16 vCPUs (AMD EPYC)."]}}